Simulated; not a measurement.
{"formula": "CsBaUO4", "space_group": "I4mm", "property": "band gap", "method": {"name": "HSE06, without phonons or spin–orbit coupling", "program": "dft", "known_error": "We have no test on such magnets, and in our tests on four magnetic dioxides of actinides HSE06 missed the measured gap by 0.3 eV on average."}, "notes": ["Whether the gap is direct is judged in the zone of the magnetic cell, which is twice as large as the crystal's primitive cell and folds its bands.", "Spin–orbit coupling, which is left out, splits a partly filled f shell, and may change this gap markedly.", "The remaining notes are on the crystal's structure and ground state.", "The ground state's moments on uranium are the spins alone, without the orbital moments that spin–orbit coupling brings. The real moments on uranium, and their order, may be quite different, or they may vanish.", "r²SCAN+U can choose the wrong magnetic order, or give one to a crystal that really has none."], "structure": {"cell": {"a": 4.447, "c": 13.861}, "sites": [["Cs", "2a", 0, 0, 0], ["Ba", "2a", 0, 0, 0.2974], ["U", "2a", 0, 0, 0.6507], ["O", "2a", 0, 0, 0.5034], ["O", "2a", 0, 0, 0.798], ["O", "4b", 0, 0.5, 0.1667]], "relaxed_in": "r²SCAN+U (U = 1 eV on uranium)", "starting_structure": "a calculated one from the Alexandria database"}, "values": {"band_gap_eV": 3.59, "gap_type": "indirect, but nearly direct", "least_direct_gap_eV": 3.61, "band_gap_with_spin_orbit_eV": null, "sizes_of_the_largest_moments_within_atomic_spheres_μB": {"U": 0.84}}, "ground_state": {"method": "r²SCAN+U", "program": "dft", "energy_above_hull_meV_per_atom": 33, "band_gap_eV": 2.3, "band_gap_with_spin_orbit_eV": 1.93, "magnetic_order": "antiferromagnetic"}, "notes_on_the_results": {"notes": ["HSE06 with spin–orbit coupling isn't set up here for magnets. The change that the coupling makes in r²SCAN+U would leave a gap of 3.22 eV, but what it does to this partly filled shell there needn't hold in HSE06."]}, "run_times": {"this_property": ["HSE06 single point with band energies, 2 runs (14 atoms, 36 k-points, bands at 3 k-points, spin-polarised): 5.2 to 7.0 min each on 16 vCPUs (Intel Xeon).", "PBEsol+U single point, 2 runs (14 atoms, 3×3×3 k-mesh, spin-polarised): 24 to 42 s each on 4 vCPUs (Intel Xeon).", "PBEsol+U search for the lowest filling of the orbitals (14 atoms, 3×3×3 k-mesh, spin-polarised, light settings): 26 s on 4 vCPUs (Intel Xeon).", "Together these used 3.4 vCPU-hours."]}}